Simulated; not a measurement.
{"material": "amorphous Zn₆₂Ga₁₇Si₁₂In₉ oxide", "nominal_atomic_percent": {"Ga": 7.56, "In": 4.0, "O": 55.56, "Si": 5.33, "Zn": 27.56}, "how_its_cells_were_made": "The learned potential PET-MAD-S 1.6 cooled 6 melts of about 100 atoms (starting temperature 2400 to 3000 K) at 54 to 65 K/ps, with its pressure corrected to DFT's, to 45% of their starting temperature, and then to 300 K in a few ps. VASP, in r²SCAN+rVV10 without spin, then relaxed each glass's atoms and volume at 0 K. Springs kept the hot anions from pairing. So fast a quench leaves more disorder than a real glass has, and the composition may really crystallise or unmix.", "cell": "Number 2 of 6. One cell's values scatter about the glass's.", "atoms_in_the_cell": {"Ga": 8, "In": 4, "O": 55, "Si": 5, "Zn": 27}, "structure": {"method": "A learned potential's quench, last relaxed in r²SCAN+rVV10 by our DFT code.", "cubic_cell_side_angstrom": 10.641, "positions_angstrom": {"Ga": [[6.15, 5.61, 6.34], [5.01, 0.75, 7.02], [4.4, 3.6, 0.25], [1.63, 8.65, 0.21], [0.05, 1.35, 4.14], [3.5, 4.99, 4.68], [7.25, 1.68, 10.37], [4.12, 6.31, 9.95]], "In": [[2.94, 0.92, 9.52], [2.2, 2.97, 2.51], [6.39, 8.86, 0.12], [7.97, 3.05, 6.98]], "O": [[0.22, 2.97, 9.94], [5.67, 9.0, 4.46], [4.69, 1.64, 8.59], [6.81, 4.89, 2.82], [9.22, 5.75, 8.92], [3.72, 0.73, 5.68], [2.22, 8.14, 6.07], [3.71, 4.49, 9.29], [0.65, 10.55, 5.1], [1.2, 5.49, 8.19], [6.03, 6.72, 10.14], [5.95, 7.94, 1.98], [3.25, 9.75, 3.4], [8.78, 9.31, 2.57], [5.11, 9.54, 7.36], [10.01, 9.64, 7.83], [4.53, 6.12, 5.74], [10.42, 7.83, 4.12], [3.12, 6.62, 3.47], [0.81, 8.89, 1.93], [0.18, 8.28, 9.79], [6.45, 4.49, 7.82], [7.1, 4.33, 5.28], [6.88, 0.14, 0.64], [0.8, 1.38, 2.35], [8.17, 2.44, 8.99], [1.23, 2.71, 4.62], [1.81, 5.36, 5.41], [10.32, 7.12, 6.87], [8.57, 4.99, 0.69], [8.57, 2.11, 1.11], [2.11, 10.4, 0.31], [9.73, 7.02, 1.72], [9.35, 4.63, 3.81], [2.59, 9.66, 8.31], [4.34, 5.29, 1.01], [3.07, 2.41, 0.58], [7.76, 6.75, 4.38], [8.91, 1.34, 3.85], [4.05, 3.47, 6.05], [6.12, 3.06, 0.3], [8.09, 9.5, 5.57], [3.9, 7.28, 8.32], [3.92, 3.68, 3.43], [9.72, 4.5, 6.76], [1.84, 2.06, 8.04], [1.22, 4.68, 1.97], [9.59, 1.75, 6.67], [6.14, 1.34, 3.56], [4.6, 9.35, 9.9], [8.32, 8.59, 9.81], [2.7, 7.19, 0.23], [7.11, 7.03, 7.01], [6.49, 1.61, 6.32], [9.9, 0.26, 10.01]], "Si": [[10.31, 5.72, 7.67], [4.04, 8.92, 8.45], [9.68, 9.43, 9.4], [10.08, 8.32, 2.61], [7.84, 5.17, 4.05]], "Zn": [[9.28, 6.89, 10.53], [2.73, 6.39, 6.95], [8.05, 0.56, 2.25], [2.45, 2.25, 6.16], [9.64, 10.53, 6.18], [7.45, 0.64, 4.9], [2.58, 5.99, 1.74], [6.4, 8.63, 6.22], [1.98, 10.47, 2.24], [10.43, 1.69, 8.41], [9.16, 3.89, 9.91], [5.28, 2.74, 4.62], [7.5, 3.59, 1.63], [1.75, 3.83, 9.06], [9.02, 7.7, 5.61], [7.24, 8.44, 3.42], [1.5, 7.15, 4.53], [7.23, 6.16, 8.75], [0.99, 8.64, 7.46], [4.81, 0.09, 3.89], [6.11, 6.07, 1.46], [4.38, 8.03, 3.37], [2.46, 9.89, 5.28], [0.17, 4.28, 5.15], [10.03, 5.1, 2.01], [4.73, 3.53, 7.88], [10.45, 1.61, 0.68]]}}, "density": {"method": "The volume that VASP's r²SCAN+rVV10 gave after the learned potential's quench.", "known_error": "It was 4% from the measured density (root mean square) in 45 oxide glasses and dense films.", "g_per_cm3": 5.24}, "thermal_conductivity": {"method": "Calculated by the harmonic theory of Allen and Feldman, in r²SCAN+rVV10 without spin, by our plane-wave PAW DFT code. That relaxed the cell's atoms again at its volume, to 0.003 eV/Å, and found its force constants by perturbation theory, at 500 eV and Γ. They were interpolated to 4×4×4 wavevectors, with the long-ranged forces of the Born charges. A mode's diffusivity sums its couplings to the others by the heat flux, and we gave that sum's delta function a Gaussian's standard deviation of 1 meV, which is four spacings of the lower half of the modes. The modes have Bose–Einstein statistics, and the structure is frozen at every temperature. Anharmonicity, the long free paths of sound waves, any electrons' heat and a film's interfaces are left out.", "known_error": "It usually reads low, and it failed its check on films. For about 55 bulk oxide glasses at room temperature, it gave a median 0.8 of the measured value, and 0.65 to 1.1 for eight in ten. About a quarter of those were measured as diffusivities, which we multiplied by our own heat capacities. For 19 oxide and nitride films the median was 0.8 too, but that range was 0.5 to 1.6, and it predicted the changes between one laboratory's films no better than assuming none. In–Zn and In–Ga–Zn oxides read 0.45 to 0.75, and no oxide of Hf or Zr could be checked. Other temperatures are nearly unchecked, and the cold values can be much lower still, as Si₃N₄'s was at 100 K.", "at_300_k_w_per_m_k": 0.76, "along_x_y_and_z_at_300_k_w_per_m_k": [0.732, 0.806, 0.742], "by_temperature_w_per_m_k": {"100 K": 0.465, "150 K": 0.59, "200 K": 0.67, "250 K": 0.723, "300 K": 0.76, "400 K": 0.804, "500 K": 0.829, "600 K": 0.843}}, "dielectric_response": {"method": "Perturbation theory in r²SCAN+rVV10 by our DFT code, on a shifted 2×2×2 mesh, with the ions' part from the harmonic modes at Γ. One soft mode can dominate that part in a cell.", "known_error": "These weren't themselves checked against measurements. In 356 oxide cells both constants were a median 2% above those of a method in VASP, whose static constant erred by about 25% against measured oxides. That one was 1.6 to 1.8 times too high for five of nine films with much La or Zr, and only 0.4 to 0.6 of the four highest measured constants, those of Nb₂O₅, SrTa₂O₆, LaLuO₃ and a bismuth borate.", "electronic_dielectric_constant": 3.74, "static_dielectric_constant": 11.5, "mean_born_charges_e": {"Ga": 2.84, "In": 3.23, "O": -1.97, "Si": 3.2, "Zn": 2.11}}, "run_times": ["r²SCAN+rVV10 relaxation, perturbation theory with a field and Allen–Feldman sums in our DFT code (99 atoms): 587 s on 16 vCPUs (AMD EPYC)."]}